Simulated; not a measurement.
{"material": "amorphous In₈₂Si₁₈ oxide", "nominal_atomic_percent": {"In": 31.66, "O": 61.39, "Si": 6.95}, "how_its_cells_were_made": "The learned potential PET-MAD-S 1.6 cooled 6 melts of about 101 atoms (starting temperature 3100 to 3500 K) at 73 to 200 K/ps, with its pressure corrected to DFT's, to 45% of their starting temperature, and then to 300 K in a few ps. VASP, in r²SCAN+rVV10 without spin, then relaxed each glass's atoms and volume at 0 K. Springs kept the hot anions from pairing. So fast a quench leaves more disorder than a real glass has, and the composition may really crystallise or unmix.", "cell": "Number 1 of 6. One cell's values scatter about the glass's.", "atoms_in_the_cell": {"In": 32, "O": 62, "Si": 7}, "structure": {"method": "A learned potential's quench, last relaxed in r²SCAN+rVV10 by our DFT code.", "cubic_cell_side_angstrom": 10.978, "positions_angstrom": {"In": [[4.65, 10.01, 1.65], [9.9, 1.27, 0.25], [1.93, 3.45, 8.29], [8.46, 6.72, 8.5], [5.62, 7.65, 10.27], [9.39, 1.24, 7.67], [10.79, 8.42, 2.16], [3.52, 9.49, 5.28], [8.63, 6.43, 1.04], [2.97, 6.02, 4.61], [8.6, 9.17, 6.39], [1.2, 3.96, 2.18], [7.91, 3.79, 6.48], [8.19, 10.71, 2.4], [7.11, 3.7, 0.96], [0.13, 0.26, 4.73], [3.27, 6.86, 1.4], [9.19, 2.71, 3.59], [8.42, 9.6, 10.21], [0.2, 9.67, 8.26], [6.01, 5.27, 3.63], [5.76, 9.82, 7.83], [0.75, 6.18, 10.16], [3.53, 3.09, 5.04], [4.01, 4.21, 10.39], [2.08, 9.62, 10.88], [2.73, 7.44, 7.9], [5.67, 6.55, 6.65], [6.91, 0.72, 5.52], [9.56, 5.81, 4.31], [6.28, 8.7, 3.98], [5.92, 0.92, 10.55]], "O": [[8.64, 3.08, 8.46], [3.43, 1.72, 6.99], [5.61, 3.42, 2.61], [10.32, 4.43, 2.86], [10.26, 10.58, 6.53], [5.68, 2.99, 10.65], [4.24, 3.67, 8.31], [1.77, 8.45, 1.59], [4.71, 5.96, 0.09], [9.93, 0.74, 3.1], [7.98, 9.93, 4.5], [9.6, 9.76, 1.07], [6.66, 6.91, 4.82], [7.91, 4.37, 4.41], [10.48, 7.06, 0.45], [2.19, 2.23, 1.72], [7.21, 5.4, 7.53], [4.71, 4.87, 5.41], [0.25, 2.54, 7.37], [9.84, 0.11, 9.38], [1.59, 0.27, 8.42], [3.67, 7.46, 5.96], [8.37, 4.73, 10.55], [8.68, 1.98, 5.73], [7.84, 0.46, 0.23], [0.37, 2.4, 4.68], [7.7, 7.5, 10.38], [10.58, 3.12, 10.3], [4.31, 6.51, 3.09], [3.41, 0.29, 0.15], [7.62, 10.9, 7.37], [2.18, 5.52, 8.81], [4.19, 9.2, 3.43], [8.7, 2.53, 1.54], [2.02, 5.27, 0.7], [7.06, 8.11, 7.37], [0.96, 6.67, 4.53], [1.46, 8.28, 9.42], [0.93, 0.51, 0.2], [7.05, 1.37, 3.52], [9.81, 7.52, 5.73], [6.19, 9.76, 9.89], [10.14, 5.36, 8.87], [5.33, 0.98, 1.67], [4.74, 7.42, 8.4], [1.89, 4.03, 6.2], [9.21, 7.29, 2.9], [4.51, 1.53, 4.19], [6.62, 9.32, 2.01], [5.99, 2.5, 6.56], [4.01, 8.58, 0.29], [3.6, 9.93, 7.49], [1.17, 8.36, 6.68], [2.54, 2.63, 10.13], [5.24, 1.01, 8.61], [5.54, 10.03, 5.69], [9.45, 8.56, 8.51], [2.09, 0.02, 5.68], [10.15, 4.5, 5.91], [2.62, 4.26, 3.61], [0.38, 9.17, 4.21], [7.02, 5.57, 1.84]], "Si": [[0.36, 7.95, 5.32], [2.64, 0.26, 7.23], [5.56, 1.86, 3.0], [0.36, 3.4, 5.96], [2.25, 1.48, 0.31], [4.88, 2.3, 7.72], [9.44, 4.01, 9.56]]}}, "density": {"method": "The volume that VASP's r²SCAN+rVV10 gave after the learned potential's quench.", "known_error": "It was 4% from the measured density (root mean square) in 45 oxide glasses and dense films.", "g_per_cm3": 6.1}, "thermal_conductivity": {"method": "Calculated by the harmonic theory of Allen and Feldman, in r²SCAN+rVV10 without spin, by our plane-wave PAW DFT code. That relaxed the cell's atoms again at its volume, to 0.003 eV/Å, and found its force constants by perturbation theory, at 500 eV and Γ. They were interpolated to 4×4×4 wavevectors, with the long-ranged forces of the Born charges. A mode's diffusivity sums its couplings to the others by the heat flux, and we gave that sum's delta function a Gaussian's standard deviation of 1.1 meV, which is four spacings of the lower half of the modes. The modes have Bose–Einstein statistics, and the structure is frozen at every temperature. Anharmonicity, the long free paths of sound waves, any electrons' heat and a film's interfaces are left out.", "known_error": "It usually reads low, and it failed its check on films. For about 55 bulk oxide glasses at room temperature, it gave a median 0.8 of the measured value, and 0.65 to 1.1 for eight in ten. About a quarter of those were measured as diffusivities, which we multiplied by our own heat capacities. For 19 oxide and nitride films the median was 0.8 too, but that range was 0.5 to 1.6, and it predicted the changes between one laboratory's films no better than assuming none. In–Zn and In–Ga–Zn oxides read 0.45 to 0.75, and no oxide of Hf or Zr could be checked. Other temperatures are nearly unchecked, and the cold values can be much lower still, as Si₃N₄'s was at 100 K.", "at_300_k_w_per_m_k": 0.675, "along_x_y_and_z_at_300_k_w_per_m_k": [0.674, 0.7, 0.651], "by_temperature_w_per_m_k": {"100 K": 0.4, "150 K": 0.514, "200 K": 0.589, "250 K": 0.64, "300 K": 0.675, "400 K": 0.717, "500 K": 0.74, "600 K": 0.754}}, "dielectric_response": {"method": "Perturbation theory in r²SCAN+rVV10 by our DFT code, on a shifted 2×2×2 mesh, with the ions' part from the harmonic modes at Γ. One soft mode can dominate that part in a cell.", "known_error": "These weren't themselves checked against measurements. In 356 oxide cells both constants were a median 2% above those of a method in VASP, whose static constant erred by about 25% against measured oxides. That one was 1.6 to 1.8 times too high for five of nine films with much La or Zr, and only 0.4 to 0.6 of the four highest measured constants, those of Nb₂O₅, SrTa₂O₆, LaLuO₃ and a bismuth borate.", "electronic_dielectric_constant": 4.01, "static_dielectric_constant": 13.4, "mean_born_charges_e": {"In": 3.24, "O": -2.04, "Si": 3.2}}, "notes_on_the_results": {"remarks": ["1 of the 6 melts showed Bragg peaks at first, and ended amorphous only when cooled again, faster."]}, "run_times": ["r²SCAN+rVV10 relaxation, perturbation theory with a field and Allen–Feldman sums in our DFT code (101 atoms): 914 s on 16 vCPUs (AMD EPYC)."]}